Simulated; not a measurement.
{"formula": "Ti6Nb2Pd", "space_group": "P-1", "property": "magnetic ground state among collinear orders", "method": {"name": "r²SCAN", "program": "dft", "known_error": "On metals with no moment on V to Ni or in an f shell in our tests, it told rightly whether a magnet has a net moment or is an antiferromagnet in 4 of 7, gave moments to 7 of 18 that have no magnetic order, and made weak magnets' moments several times too large. Its competing phases and elements may have used any of our builds. Put on one zero, their energies agreed within 0.13 meV per atom in nine of ten, but about one magnetic run in fifty ended in another state."}, "notes": ["The moments are spins alone, and a site's is that within a sphere whose radius is about 0.4 of its atom's shortest bond.", "A label such as Ti1 counts that element's sites, in the structure's order."], "caution": "Some of these results are doubtful; see the notes after them.", "structure": {"cell": {"a": 5.355, "b": 7.098, "c": 9.144, "alpha": 108.46, "beta": 90.99, "gamma": 110.79}, "sites": [["Ti", "2i", 0.0669, 0.2181, 0.2991], ["Ti", "2i", 0.1645, 0.6515, 0.9087], ["Ti", "2i", 0.1616, 0.6629, 0.4185], ["Ti", "2i", 0.2743, 0.1139, 0.5342], ["Ti", "2i", 0.2784, 0.0969, 0.0146], ["Ti", "2i", 0.4059, 0.5575, 0.1452], ["Nb", "2i", 0.0296, 0.2104, 0.8039], ["Nb", "2i", 0.4999, 0.0023, 0.747], ["Pd", "2i", 0.3734, 0.5529, 0.6388]], "relaxed_in": "r²SCAN", "starting_structure": "a calculated one from the Alexandria database"}, "values": {"magnetic_order": "antiferromagnetic", "kind_of_order_is_decided_in_this_method": true, "net_moment_μB_per_formula_unit": 0.0, "site_moments_μB": {"Ti1": [0.6, -0.6], "Ti2": [0.04, -0.04], "Ti4": [0.47, -0.47], "Ti5": [0.54, -0.54], "Ti6": [0.24, -0.24], "Nb1": [0.12, -0.12], "Nb2": [0.08, -0.08]}, "list_of_orders": [{"order": "the ground state's order (spins opposed in all of the Ti4–Ti4 pairs at 2.72 Å)", "energy_meV_per_magnetic_atom": -2.9}, {"order": "no moments", "energy_meV_per_magnetic_atom": 0}]}, "ground_state": {"method": "r²SCAN", "program": "dft", "energy_above_hull_meV_per_atom": 66}, "notes_on_the_results": {"notes": ["By their coarse meshes of k-points, the list's energies can be several meV off.", "Spins are opposed in all of the Ti4–Ti4 pairs at 2.75 Å and in all of the Ti5–Ti5 pairs at 2.77 Å. DFT often gives a metal weak moments that the real one lacks, so this one's may not be real.", "This is the lowest state found from 16 collinear starts. The list's distances and energies, per magnetic atom, are from rougher runs with fewer k-points, on the structure relaxed from parallel spins. With the two compared states relaxed and with the full k-points, this state lies 4.9 meV per magnetic atom below the state without moments. The atoms that count as magnetic here are half of the Ti."]}}